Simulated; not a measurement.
{"formula": "Sr4Al6WO16", "space_group": "I-43m", "property": "relaxed structure and formation energy", "method": {"name": "r²SCAN", "program": "dft", "known_error": "On oxides and halides in our tests, it missed measured formation enthalpies by 0.07 eV per atom and volumes by 1% on average. Its competing phases and elements may have used any of our builds. Put on one zero, their energies agreed within 0.13 meV per atom in nine of ten, but about one magnetic run in fifty ended in another state."}, "notes": ["The values with spin–orbit coupling rest on a further run, with no atom moved. All the others leave it out.", "The hull is built from a list of measured and predicted phases of these elements, in the same method. Most of those were relaxed by a learned potential and then loosely by DFT, which in a few left the potential's cell as it was.", "In our tests the cohesive energies of 22 transition metals missed by 0.4 eV per atom on average, and a compound carries its elements' errors in proportion.", "A label such as O1 counts that element's sites, in the structure's order.", "The formation energy is relative to fcc Sr (ferromagnetic in r²SCAN, unlike the real metal; the moments lower that metal by about 8 meV per Sr atom), fcc Al, bcc W and O₂ molecules.", "Our list of phases has no other structure of this formula, so none was compared.", "In a wide-gap oxide of Ti, V, Nb, Ta, Mo or W, the gap in r²SCAN is typically 0 to 15% below the measured edge of absorption, by our tests."], "caution": "Some of these results are doubtful; see the notes after them.", "values": {"formation_energy_eV_per_atom": -3.207, "energy_above_hull_meV_per_atom": 22, "cohesive_energy_eV_per_atom": 6.25, "band_gap_eV": 4.16, "gap_is_direct": true, "least_direct_gap_eV": 4.16, "density_g_per_cm3": 3.65, "volume_Å3_per_atom": 16.04, "magnetic_order": "none", "formation_energy_with_spin_orbit_eV_per_atom": -3.205, "band_gap_with_spin_orbit_eV": 4.16, "least_direct_gap_with_spin_orbit_eV": 4.16, "dimensions_of_bonding": 3, "is_polar": false, "nearest_neighbours_Å": {"Al–O": 1.74, "W–O": 1.77, "Sr–O": 2.41}, "neighbours": {"Sr": "7 O (1 at 2.41, 3 at 2.66 and 3 at 2.71 Å)", "Al": "4 O at 1.74 Å [AlO₄ tetrahedron, angles 105 to 120°]", "W": "4 O at 1.77 Å [WO₄ tetrahedron]", "O1": "1 W at 1.77 Å and 1 Sr at 2.41 Å", "O2": "2 Al at 1.74 Å (150° apart) and 2 Sr at 2.66 and 2.71 Å"}, "shortest_distances_of_other_pairs_Å": {"Al–Al": 3.37, "Sr–Al": 3.37}, "lowest_mixture_of_other_formulas": [{"formula": "Sr2Al6O11", "space_group": "Pnnm", "share_of_atoms": 0.528, "formation_energy_eV_per_atom": -3.332, "structure_is_from": "the Materials Project"}, {"formula": "Sr3Al2WO9", "space_group": "P-3m1", "share_of_atoms": 0.417, "formation_energy_eV_per_atom": -3.142, "structure_is_from": "Alexandria"}, {"formula": "SrWO4", "space_group": "I4_1/a", "share_of_atoms": 0.056, "formation_energy_eV_per_atom": -2.89, "structure_is_from": "the Materials Project"}], "energy_above_that_mixture_meV_per_atom": 22}, "measured": ["Measured: volume 15.48 Å³/atom (diffraction)."], "structure": {"cell": {"a": 9.533}, "sites": [["Sr", "8c", 0.2469, 0.2469, 0.2469], ["Al", "12d", 0.25, 0.5, 0], ["W", "2a", 0, 0, 0], ["O", "8c", 0.3927, 0.3927, 0.3927], ["O", "24g", 0.1583, 0.1583, 0.4965]], "relaxed_in": "r²SCAN", "before_relaxation": {"source": "a calculated one from the Materials Project", "space_group": "I-43m", "cell": {"a": 9.513}, "sites": [["Sr", "8c", 0.2463, 0.2463, 0.2463], ["Al", "12d", 0.25, 0.5, 0], ["W", "2a", 0, 0, 0], ["O", "8c", 0.3923, 0.3923, 0.3923], ["O", "24g", 0.1581, 0.1581, 0.498]]}}, "notes_on_the_results": {"notes": ["A learned potential took the relaxation's first steps, and DFT finished it. Its relaxation looked for no distortion of lower symmetry, except any that an order of spins or orbitals brings. A separate calculation of its harmonic phonons, in the same method, gave an imaginary mode. That may mean that the crystal would distort at 0 K. These values are for the structure as given.", "Through its 7 O, Sr shares edges with 6 Al, and corners with 6 Sr and 1 W. Through its 4 O, Al shares edges with 4 Sr, and corners with 4 Al (Al–O–Al 150°). Through its 4 O, W shares corners with 4 Sr.", "The relaxed crystal is itself among the listed phases, one from the Materials Project, and the Materials Project or the COD lists a sample in its space group.", "No moments survive from a start with parallel spins.", "The band gap is direct, at Γ."]}, "run_times": {"relaxation_and_ground_state": ["r²SCAN single point, 3 runs (27 atoms): from 13 s (3×3×3 k-mesh) to 16 s (5×5×5 k-mesh) on 4 vCPUs (AMD EPYC), summing to 44 s.", "r²SCAN relaxation (27 atoms, 3×3×3 k-mesh, 5 steps): 14 s on 4 vCPUs (AMD EPYC).", "r²SCAN single point with band energies (27 atoms, 3×3×3 k-mesh, bands at 22 k-points): 10 s on 16 vCPUs (AMD EPYC).", "r²SCAN single point with band energies (27 atoms, 3×3×3 k-mesh, bands at 2 k-points): 14 s on 4 vCPUs (AMD EPYC).", "r²SCAN+SOC single point with band energies (27 atoms, 3×3×3 k-mesh, bands at 7 k-points): 15 s on 16 vCPUs (AMD EPYC).", "Together these used 11 vCPU-minutes."]}}